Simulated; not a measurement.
{"formula": "HfO2", "space_group": "P2_1/c", "property": "relaxed structure and ground state", "method": {"name": "r²SCAN+D4", "program": "dft", "in_general": "The crystal is relaxed with density functional theory in a plane-wave PAW code, using r²SCAN+D4, with spin. That is r²SCAN, a meta-GGA functional, with the D4 correction for dispersion forces. DFT starts from a learned potential's guess (PET-MAD or PET-OMat) where that lies near the starting structure, and from the starting structure too where the guess goes far. A few collinear magnetic orders are tried wherever a moment survives, and the relaxation keeps the starting symmetry unless such an order lowers it. All this is at 0 K, for perfectly ordered crystals, without zero-point energy, spin–orbit coupling or a Hubbard U. D4 adds an attraction between pairs of atoms, whose strength goes by their elements, their numbers of neighbours and their estimated charges, and a term for triples. For many elements the pairs' strength can change abruptly with the number of neighbours, which put steps of up to 40 meV per atom in the energies of their measured crystals as we scaled the cells. Such steps turned up with Be, Na, Mg, K, Ca, Cr, Mn, Fe, Co, Ni, Rb, Sr, Tc, Ru, Pd, In, Sn, Cs, Ba, Eu, Re, Os, Tl and Pb, though seldom with some of them. Smaller ones, of up to about 7 meV per atom, also turned up with some of the other elements, most often Mo and W."}, "structure": {"cell": {"a": 5.102, "b": 5.178, "c": 5.279, "beta": 99.4}, "sites": [["Hf", "4e", 0.2236, 0.0417, 0.2918], ["O", "4e", 0.0525, 0.742, 0.5208], ["O", "4e", 0.4287, 0.1637, 0.6582]], "relaxed_in": "r²SCAN+D4", "starting_structure": "a measured one from the Crystallography Open Database", "before_relaxation": {"space_group": "P2_1/c", "cell": {"a": 5.118, "b": 5.186, "c": 5.284, "beta": 99.35}, "sites": [["Hf", "4e", 0.2245, 0.0397, 0.292], ["O", "4e", 0.0513, 0.7419, 0.5199], ["O", "4e", 0.4258, 0.1684, 0.6533]]}}, "values": {"volume_Å3_per_atom": 11.47, "density_g_per_cm3": 10.16, "formation_energy_eV_per_atom": -3.852, "band_gap_eV": 4.61, "least_direct_gap_eV": 4.67, "magnetic_order": "none"}, "measured": ["Measured at an unlisted temperature: a = 5.118 Å, b = 5.186 Å, c = 5.284 Å and β = 99.35° (Journal of Solid State Chemistry 179, 512, 2006; COD 1528988). The relaxed volume is 0.6% smaller. In the measured cell, the relaxed fractional coordinates put every atom within 0.04 Å of its measured place."], "notes_on_the_results": {"notes": ["Relaxed HfO₂: space group P2_1/c, 12 atoms in the primitive cell, 11.47 Å³ per atom, 10.16 g/cm³", "Neighbours: Hf has 7 O at 2.04 to 2.24 Å. O1 has 4 Hf at 2.14 to 2.24 Å. O2 has 3 Hf (1 at 2.04, 1 at 2.05 and 1 at 2.14 Å). The shortest Hf–Hf distance is 3.31 Å.", "Formation energy: −3.852 eV per atom, from hcp Hf (space group P6_3/mmc) and O₂ molecules.", "Magnetism: no moments survive from a start with parallel spins.", "Band gap (r²SCAN+D4): 4.61 eV, indirect, from Γ to the zone-boundary point k = (0.5, 0, 0). The least direct gap is 4.67 eV, at a point near k = (0.45, 0, 0.13). Here k is in the reciprocal axes of the conventional cell."]}, "run_times": {"this_calculation": ["r²SCAN+D4 single point, 2 runs (12 atoms): 24 s (280 k-points) and 35 s (72 k-points, spin-polarised) on 4 vCPUs (Intel Xeon).", "r²SCAN+D4 relaxation (12 atoms, 72 k-points, 8 steps): 83 s on 4 vCPUs (Intel Xeon).", "r²SCAN+D4 single point with band energies (12 atoms, 72 k-points, bands at 147 k-points): 7 s on 16 vCPUs (AMD EPYC).", "r²SCAN+D4 single point with band energies, 3 runs (12 atoms, 72 k-points): from 9 s (bands at 10 k-points) to 12 s (bands at 21 k-points) on 4 vCPUs (Intel Xeon), summing to 31 s.", "Together these used 13 vCPU-minutes."]}}